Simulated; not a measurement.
{"formula": "C11H11F2NO3", "space_group": "P2_1", "property": "effective masses", "method": {"name": "r²SCAN+rVV10 without spin–orbit coupling or phonons, as the bare bands' conductivity masses, averaged over each edge's carriers at 300 K", "program": "The DFT code and BoltzTraP2 26.3.1"}, "notes": ["A carrier's mass is the harmonic mean over directions.", "The distance to the next band is the least at one k-point, among the states within 0.1 eV of the edge.", "Values are capped at 50 mₑ. A heavier mass is only rough, and the interpolation's noise can make it far too light.", "Coordinates of k are in the reciprocal axes of the conventional cell.", "The remaining notes are on the crystal's structure and ground state.", "In a crystal of molecules, the gap in r²SCAN+rVV10 was typically 35 to 45% narrower than by G₀W₀ in our tests."], "values": {"electron_mass_mₑ": 9.2, "electron_masses_by_direction_mₑ": {"at 4° from the normal to the bc plane": 5.6, "along b": 9.9, "at 4° from c": 22}, "electron_density_of_states_mass_mₑ": 8.4, "effective_density_of_conduction_states_at_300_K_per_cm3": 6.1e+20, "conduction_bottom_at": "zone-boundary point k = (0.5, 0, 0)", "distance_to_the_next_conduction_band_eV": 0.0, "hole_mass_mₑ": 4.6, "hole_masses_by_direction_mₑ": {"along a": 1.6, "along b": "over 50", "along c": "over 50"}, "hole_density_of_states_mass_mₑ": 7.8, "effective_density_of_valence_states_at_300_K_per_cm3": 5.5e+20, "valence_top_at": "zone-boundary point k = (0.5, 0, 0)", "distance_to_the_next_valence_band_eV": 0.0}, "structure": {"cell": {"a": 4.77, "b": 8.276, "c": 13.244, "beta": 89.2}, "sites": [["C", "2a", 0.0248, 0, 0.2003], ["C", "2a", 0.0685, 0.1795, 0.2051], ["C", "2a", 0.0285, 0.7495, 0.6919], ["C", "2a", 0.0773, 0.1706, 0.7972], ["C", "2a", 0.0955, 0.7382, 0.2747], ["C", "2a", 0.1446, 0.9036, 0.2747], ["C", "2a", 0.1455, 0.4306, 0.8724], ["C", "2a", 0.2015, 0.2653, 0.8715], ["C", "2a", 0.2173, 0.971, 0.4501], ["C", "2a", 0.394, 0.1898, 0.9465], ["C", "2a", 0.3872, 0.0582, 0.5266], ["H", "2a", 0.0691, 0.3834, 0.4208], ["H", "2a", 0.1177, 0.0418, 0.7958], ["H", "2a", 0.1911, 0.6633, 0.3317], ["H", "2a", 0.2415, 0.5074, 0.9284], ["H", "2a", 0.2624, 0.1596, 0.5554], ["H", "2a", 0.2877, 0.0932, 0.9884], ["H", "2a", 0.4703, 0.2778, 0.0008], ["H", "2a", 0.425, 0.6359, 0.0924], ["H", "2a", 0.4263, 0.9759, 0.5892], ["H", "2a", 0.476, 0.0444, 0.3357], ["H", "2a", 0.4162, 0.6034, 0.5047], ["O", "2a", -0.0034, 0.899, 0.4746], ["O", "2a", 0.1369, 0.3576, 0.3458], ["O", "2a", 0.2476, 0.7025, 0.6538], ["N", "2a", 0.3033, 0.9759, 0.353], ["F", "2a", 0.0815, 0.7576, 0.8676], ["F", "2a", 0.343, 0.2178, 0.1871]], "relaxed_in": "r²SCAN+rVV10", "starting_structure": "a measured one from the Crystallography Open Database"}, "ground_state": {"method": "r²SCAN+rVV10", "program": "dft", "energy_above_hull_meV_per_atom": 227, "magnetic_order": "none"}, "notes_on_the_results": {"notes": ["Holes, whose edge lies at the zone-boundary point k = (0.5, 0, 0): 1.57 mₑ along a, 84 along b and 840 along c, with a harmonic mean of 4.63. Their density-of-states mass, with all bands and valleys, is 7.82 mₑ. At the edge's own wavevector, the next band lies 0.04 eV lower. Among the states within 0.1 eV of the edge, that vertical distance falls to zero.", "The remaining notes are on the crystal's structure and ground state.", "Its volume ends 7% smaller than in the measured structure from which it began. The calculation leaves out thermal and zero-point expansion."], "on_the_method": {"known_error": "We have no test on crystals of molecules or on bands as narrow as its electrons' and holes', whose masses depend strongly on the functional, and whose real carriers often hop as small polarons."}}, "run_times": {"this_property": ["r²SCAN+rVV10 single point with band energies, 6 runs (56 atoms, 24 k-points): from 11 s (bands at 1 k-point) to 2.9 min (bands at 320 k-points) on 16 vCPUs, summing to 6.5 min.", "BoltzTraP2, band interpolation and Boltzmann transport (56 atoms, 7 bands, 491 irreducible k-points): 4 s on 4 vCPUs (Intel Xeon).", "Together these used 1.7 vCPU-hours."]}}